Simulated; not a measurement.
{"formula": "La4Cu6MnS10", "space_group": "P-1", "property": "relaxed structure and ground state", "method": {"name": "B3LYP", "program": "dft", "in_general": "The crystal is relaxed with density functional theory in a plane-wave PAW code, using B3LYP, a hybrid functional that was fitted to molecules, with a fifth of exact exchange, with spin. DFT starts from a learned potential's guess (PET-MAD or PET-OMat) where that lies near the starting structure, and from the starting structure too where the guess goes far. A few collinear magnetic orders are tried wherever a moment survives, and the relaxation keeps the starting symmetry unless such an order lowers it. All this is at 0 K, for perfectly ordered crystals, without zero-point energy, spin–orbit coupling, a Hubbard U or long-range dispersion forces. Here r²SCAN relaxes each crystal first and searches its magnetic orders. B3LYP then relaxes it again on a coarser k-mesh, and its energy is corrected to the usual mesh by the change that r²SCAN shows between the two. In HSE06, where we tested it, that leaves an error of about 2 meV per atom in an insulator, and up to 20 in a metal. Where both functionals give a crystal no moments and a gap of over 0.15 eV, and r²SCAN shows that the coarser mesh displaces its structure, that is corrected in the same way."}, "values": {"volume_Å3_per_atom": 20.61, "density_g_per_cm3": 5.03, "formation_energy_eV_per_atom": -1.454, "band_gap_eV": 2.95, "least_direct_gap_eV": 2.95, "magnetic_order": "antiferromagnetic", "net_spin_moment_μB_per_formula_unit": 0.0, "largest_atomic_spin_moment_μB": 4.43}, "structure": {"cell": {"a": 6.795, "b": 7.41, "c": 8.971, "alpha": 83.69, "beta": 74.67, "gamma": 89.78}, "sites": [["La", "2i", 0.2201, 0.4264, 0.6676], ["La", "2i", 0.4391, 0.0907, 0.252], ["Cu", "2i", 0.067, 0.8441, 0.5547], ["Cu", "2i", 0.1639, 0.4039, 0.071], ["Cu", "2i", 0.2888, 0.7008, 0.1501], ["Mn", "1a", 0, 0, 0], ["S", "2i", 0.0375, 0.909, 0.2794], ["S", "2i", 0.1729, 0.4004, 0.3331], ["S", "2i", 0.1888, 0.6926, 0.9139], ["S", "2i", 0.3653, 0.2025, 0.9218], ["S", "2i", 0.4175, 0.7694, 0.5008]], "relaxed_in": "B3LYP", "starting_structure": "a measured one from the Crystallography Open Database", "before_relaxation": {"space_group": "P-1", "cell": {"a": 6.608, "b": 7.325, "c": 8.784, "alpha": 83.46, "beta": 74.4, "gamma": 90}, "sites": [["La", "2i", 0.2226, 0.4264, 0.6741], ["La", "2i", 0.4391, 0.0902, 0.2543], ["Cu", "2i", 0.0617, 0.8378, 0.5549], ["Cu", "2i", 0.1653, 0.4006, 0.0739], ["Cu", "2i", 0.2822, 0.6996, 0.1607], ["Mn", "1a", 0, 0, 0], ["S", "2i", 0.028, 0.9134, 0.2838], ["S", "2i", 0.182, 0.4085, 0.3344], ["S", "2i", 0.1878, 0.6903, 0.9166], ["S", "2i", 0.3669, 0.199, 0.9267], ["S", "2i", 0.4161, 0.7692, 0.4976]]}}, "measured": ["Measured at an unlisted temperature: a = 6.608 Å, b = 7.325 Å, c = 8.784 Å, α = 83.46°, β = 74.40° and γ = 90.00° (Ijjaali et al., Journal of Solid State Chemistry 172, 127, 2003; COD 1531571). The relaxed volume is 6.4% larger. In the measured cell, the relaxed fractional coordinates put every atom within 0.10 Å of its measured place."], "notes_on_the_results": {"notes": ["Relaxed La₄Cu₆MnS₁₀: space group P-1, 21 atoms in the primitive cell, 20.61 Å³ per atom, 5.03 g/cm³", "Neighbours: La1 and La2 have 7 S at 2.92 to 3.16 Å and 4 Cu at 3.36 to 3.52 Å. Cu1 has 4 S at 2.38 to 2.52 Å, 1 Cu at 2.66 Å and 3 La (1 at 3.40, 1 at 3.48 and 1 at 3.52 Å) [CuS₄ tetrahedron, angles 99 to 116°]. Cu2 has 4 S at 2.31 to 2.47 Å, 1 Cu at 2.60 Å and 1 La at 3.36 Å [CuS₄ tetrahedron, angles 101 to 119°; 1 more Cu at 3.11 Å]. Cu3 has 4 S at 2.36 to 2.61 Å, 1 Cu at 2.60 Å, 1 Mn at 3.36 Å and 1 La at 3.36 Å [CuS₄ tetrahedron, uneven bonds, angles 100 to 120°]. Mn has 6 S (2 at 2.60, 2 at 2.70 and 2 at 2.79 Å) [MnS₆ octahedron, angles 87 to 93°]. S1 has 3 Cu (1 at 2.44, 1 at 2.47 and 1 at 2.52 Å), 1 Mn at 2.60 Å and 2 La at 2.97 and 2.99 Å. S2 has 3 Cu (1 at 2.37, 1 at 2.39 and 1 at 2.61 Å) and 3 La (1 at 2.95, 1 at 2.96 and 1 at 3.13 Å). S3 has 3 Cu (1 at 2.40, 1 at 2.41 and 1 at 2.47 Å), 1 Mn at 2.70 Å and 2 La at 2.95 and 3.09 Å. S4 has 2 Cu at 2.31 and 2.36 Å (111° apart), 1 Mn at 2.79 Å and 3 La (1 at 2.92, 1 at 3.05 and 1 at 3.16 Å). S5 has 1 Cu at 2.38 Å and 4 La at 2.93 to 3.05 Å. The shortest La–Mn distance is 3.98 Å.", "Formation energy: −1.454 eV per atom, from double hcp La (space group P6_3/mmc), fcc Cu (space group Fm-3m), antiferromagnetic δ-Mn (space group Im-3m, not its usual form) and orthorhombic S₈ (space group Fddd).", "Magnetism: undecided, since B3LYP can't rank its best parallel and opposed orders. The results here are for the one that is antiferromagnetic, with no net moment. Spins are opposed in all of the Mn–Mn pairs at 6.79 Å and in none at 7.41 Å. The spins form alternating (101) layers, 6.0 Å apart. The moments within atomic spheres, whose radii are about 0.4 of each atom's shortest bond and so grow with it, are Mn ±4.43 μB. With these spins parallel, the net moment is 5.00 μB per formula unit, which counts the spin outside the spheres too. r²SCAN searched the magnetic orders from eight collinear starts, and its best with opposed spins was then relaxed in B3LYP, as were parallel spins. In B3LYP it lies 0.6 meV per Mn below them, which is too little to rank them. The order that can't be ranked against this one has a net moment. In r²SCAN itself, the best order with opposed spins lies 2.5 meV per Mn below parallel spins.", "r²SCAN had relaxed the crystal to 19.37 Å³ per atom.", "Band gap (B3LYP): 2.95 eV, direct. That is in the zone of the magnetic cell, which is twice as large as the crystal's primitive cell and folds its bands. On this structure r²SCAN's gap is 1.77 eV, and direct."]}, "run_times": {"this_calculation": ["The learned potential PET-OMat, first guess at the structure, which DFT may not use (21 atoms): 13 s on 4 vCPUs (AMD EPYC).", "r²SCAN single point, 18 runs (spin-polarised): from 6 s (21 atoms, 18 k-points, light settings) to 74 s (42 atoms, 60 k-points) on 16 vCPUs, summing to 7.2 min.", "r²SCAN single point, 2 runs (21 atoms, spin-polarised): 13 s (8 k-points) and 21 s (16 k-points, light settings) on 4 vCPUs (AMD EPYC).", "r²SCAN relaxation (21 atoms, 30 k-points, spin-polarised, 6 steps): 20 s on 16 vCPUs (AMD EPYC).", "B3LYP single point (42 atoms, 4 k-points, spin-polarised): 33 s on 32 vCPUs (AMD EPYC).", "B3LYP single point (21 atoms, 8 k-points, spin-polarised): 34 s on 16 vCPUs (AMD EPYC).", "PBEsol+U single point, 2 runs (spin-polarised): 11 s (21 atoms, 8 k-points) and 16 s (42 atoms, 4 k-points) on 4 vCPUs (AMD EPYC).", "B3LYP single point (42 atoms, 4 k-points, spin-polarised): 12 min on 32 vCPUs (Intel Xeon).", "B3LYP single point (21 atoms, 8 k-points, spin-polarised): 4.2 min on 16 vCPUs (AMD EPYC).", "B3LYP relaxation (42 atoms, 4 k-points, spin-polarised, 7 steps): 2.2 min on 32 vCPUs (Intel Xeon).", "B3LYP relaxation (21 atoms, 8 k-points, spin-polarised, 6 steps): 1.9 min on 16 vCPUs (AMD EPYC).", "r²SCAN single point with band energies, 2 runs (42 atoms, 60 k-points, spin-polarised): 39 s (bands at 7 k-points) and 6.8 min (bands at 82 k-points) on 16 vCPUs (AMD EPYC).", "B3LYP single point with band energies (42 atoms, 8 k-points, bands at 1 k-point, spin-polarised): 86 s on 32 vCPUs (AMD EPYC).", "Together these used 15 vCPU-hours."]}}